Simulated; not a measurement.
{"formula": "CoSc7Cl12", "space_group": "R-3", "property": "band gap under pressure", "method": {"name": "r²SCAN, from cells of slightly less and more volume with the shape and atoms relaxed, at 0 K", "program": "dft", "known_error": "In our tests of r²SCAN on nine mostly stiff crystals without moments, the gap's dE/d ln V was on average 1.0 eV from the measured one and its dE/dP 7 meV per GPa, though a soft crystal's error per GPa can be many times that."}, "caution": "The crystal's structure or ground state is in some doubt; see the notes after the results.", "values": {"gap_slope_with_pressure_meV_per_GPa": -70.6, "gap_slope_with_log_volume_eV": 2.03, "least_direct_gap_slope_with_log_volume_eV": 1.86, "hydrostatic_bulk_modulus_GPa": 28.8}, "structure": {"cell": {"a": 13.233, "c": 9.245}, "sites": [["Co", "3a", 0, 0, 0], ["Sc", "3b", 0, 0, 0.5], ["Sc", "18f", 0.0433, 0.1657, 0.8555], ["Cl", "18f", 0.0215, 0.5857, 0.6557], ["Cl", "18f", 0.047, 0.17, 0.338]], "relaxed_in": "r²SCAN", "starting_structure": "a calculated one from the Materials Project"}, "ground_state": {"method": "r²SCAN", "program": "dft", "energy_above_hull_meV_per_atom": 0, "band_gap_eV": 0.23, "magnetic_order": "none"}, "notes_on_the_results": {"notes": ["With 1% less and more volume (steps of 0.01 in ln V), and the shape and atoms relaxed, the pressure changes by +0.29 and −0.28 GPa, which is a bulk modulus of 28.8 GPa. Each 1% of volume changes a by 0.34% and c by 0.31%.", "The r²SCAN gap changes by −21 meV when squeezed and by +20 meV when stretched, so dE/d ln V is 2.03 eV and dE/dP is −70.6 meV per GPa.", "The least direct gap changes by −19 meV when squeezed and by +18 meV when stretched, so its dE/d ln V is 1.86 eV and its dE/dP is −64.4 meV per GPa.", "The remaining notes are on the crystal's structure and ground state.", "In r²SCAN, a gap as narrow as this crystal's is often half the real one, or less."]}, "run_times": {"this_property": ["r²SCAN relaxation in a fixed cell, 7 runs (20 atoms, 100 k-points): from 13 s (1 step) to 32 s (4 steps) on 16 vCPUs (AMD EPYC), summing to 2.2 min.", "r²SCAN single point with band energies, 3 runs (20 atoms, 4×4×4 k-mesh, bands at 47 k-points): 15 to 17 s each on 16 vCPUs (AMD EPYC), summing to 48 s.", "Together these used 48 vCPU-minutes."]}}